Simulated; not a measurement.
{"formula": "Sr2Ru3O10", "space_group": "P-1", "property": "phonon spectrum", "method": {"name": "harmonic phonons by finite displacements in r²SCAN", "program": "Our DFT code for the forces and phonopy 4.13 for the interpolation, with our own scripts for the force constants and sums", "known_error": "In our tests of r²SCAN, 11 of 136 crystals with a measured structure had an imaginary mode, and in 7 crystals whose lowest mode was at 20i to 73i cm⁻¹, VASP's lay within 9 cm⁻¹ of it."}, "notes": ["The force constants are from frozen waves at 8 distinct wavevectors, on a superlattice that is at least 11 Å across.", "The zone's boundary is listed only where a wave doubles the cell.", "r²SCAN can invent an imaginary mode in a magnetic metal: in our test it gave a stable ferromagnet (hcp Co) a large one, in two programs.", "The k-points can move a metal's low modes far: in our tests a denser mesh raised one by half in one metal, and made a large imaginary one real in another.", "The spectrum is that of this magnetic state, and weak moments that the real metal lacks could hide an instability.", "The dispersion's lines are in the reciprocal axes of the conventional cell, and run from Γ up to the wave that doubles the primitive cell. A point with * is interpolated, which is least sure for the lowest branches, and can make a real mode imaginary. Without the LO–TO splitting, its longitudinal modes may be too low at ζ = 0, and any interpolated point is less sure.", "A negative frequency is an imaginary one.", "Wavevectors q are in the reciprocal axes of the conventional cell.", "The remaining notes are on the crystal's structure and ground state.", "r²SCAN can choose the wrong magnetic order, or give one to a crystal that really has none."], "caution": "Some of these results are doubtful; see the notes after them.", "structure": {"cell": {"a": 5.69, "b": 7.698, "c": 9.467, "alpha": 69.17, "beta": 73.08, "gamma": 89.65}, "sites": [["Sr", "2i", 0.1117, 0.7286, 0.2799], ["Sr", "2i", 0.2124, 0.3031, 0.0789], ["Ru", "2i", 0.2641, 0.0022, 0.4993], ["Ru", "2i", 0.3165, 0.9743, 0.8676], ["Ru", "2i", 0.4098, 0.5181, 0.6687], ["O", "1a", 0, 0, 0], ["O", "1d", 0.5, 0, 0], ["O", "2i", 0.0139, 0.1659, 0.4668], ["O", "2i", 0.1217, 0.5369, 0.7961], ["O", "2i", 0.1485, 0.9702, 0.721], ["O", "2i", 0.2798, 0.721, 0.9685], ["O", "2i", 0.2841, 0.5067, 0.5036], ["O", "2i", 0.36, 0.0271, 0.2772], ["O", "2i", 0.3601, 0.2571, 0.7726], ["O", "2i", 0.3705, 0.4599, 0.2363], ["O", "2i", 0.4774, 0.8, 0.5481]], "relaxed_in": "r²SCAN", "starting_structure": "a calculated one from the Alexandria database"}, "values": {"has_imaginary_modes": true, "most_imaginary_frequency_cm-1": -89, "most_imaginary_at": "q = (0, 0, 1/2)", "highest_frequency_cm-1": 834, "optical_frequencies_at_gamma_cm-1": [-75, -18, 70, 80, 82, 86, 86, 89, 92, 93, 96, 108, 111, 116, 117, 124, 140, 147, 150, 153, 160, 168, 171, 182, 191, 201, 208, 210, 214, 216, 222, 236, 238, 259, 268, 272, 278, 285, 291, 296, 302, 303, 309, 314, 318, 322, 326, 331, 340, 340, 358, 373, 376, 386, 387, 396, 401, 405, 408, 416, 473, 478, 496, 496, 508, 516, 544, 554, 581, 591, 592, 604, 614, 632, 655, 675, 681, 685, 698, 716, 723, 746, 759, 771, 788, 799, 816], "frequencies_at_zone_boundary_cm-1": {"q = (0, 0, 1/2)": [-89, 35, 38, 53, 57, 66, 71, 82, 84, 90, 95, 96, 97, 102, 107, 112, 113, 121, 122, 137, 138, 160, 160, 164, 165, 174, 181, 182, 182, 198, 205, 205, 220, 232, 237, 249, 249, 263, 264, 272, 292, 296, 303, 304, 304, 305, 311, 321, 322, 331, 338, 342, 354, 368, 375, 376, 379, 385, 394, 400, 405, 410, 422, 471, 480, 495, 496, 508, 515, 543, 556, 586, 594, 599, 611, 632, 644, 663, 665, 688, 691, 697, 704, 713, 741, 756, 776, 792, 801, 815], "q = (0, 1/2, 0)": [-88, 49, 58, 59, 63, 72, 75, 78, 81, 87, 93, 96, 98, 105, 107, 109, 113, 115, 123, 123, 134, 145, 152, 161, 165, 172, 183, 185, 192, 201, 209, 216, 223, 233, 236, 249, 263, 264, 274, 277, 277, 291, 292, 299, 302, 314, 317, 317, 325, 335, 337, 342, 345, 366, 370, 378, 380, 392, 394, 398, 403, 408, 417, 470, 479, 495, 501, 506, 514, 543, 555, 581, 586, 604, 607, 609, 647, 660, 681, 684, 686, 698, 709, 722, 743, 758, 772, 794, 795, 817], "q = (0, 1/2, 1/2)": [-70, -56, 36, 49, 71, 75, 76, 82, 89, 90, 92, 93, 98, 99, 103, 108, 110, 117, 123, 137, 142, 146, 150, 157, 162, 173, 185, 192, 198, 202, 206, 210, 234, 236, 236, 239, 249, 262, 272, 274, 278, 290, 295, 299, 306, 311, 317, 317, 325, 330, 339, 347, 354, 371, 372, 375, 381, 386, 393, 396, 406, 407, 421, 469, 481, 493, 502, 506, 514, 543, 556, 580, 591, 603, 606, 636, 639, 663, 677, 688, 697, 698, 702, 712, 739, 754, 776, 795, 797, 818], "q = (1/2, 1/2, 0)": [-56, -43, 59, 73, 78, 80, 84, 84, 90, 93, 95, 98, 99, 102, 113, 115, 124, 140, 141, 148, 150, 157, 160, 170, 170, 175, 178, 196, 203, 216, 220, 227, 231, 232, 239, 242, 250, 259, 268, 273, 279, 285, 288, 294, 300, 309, 315, 318, 325, 326, 337, 342, 357, 358, 369, 380, 384, 385, 391, 398, 410, 421, 422, 478, 493, 499, 505, 515, 519, 536, 564, 583, 589, 589, 606, 607, 642, 648, 677, 689, 694, 697, 701, 705, 761, 770, 777, 790, 804, 832], "q = (1/2, 0, 1/2)": [-52, -52, 71, 72, 79, 79, 79, 83, 90, 93, 97, 99, 100, 103, 116, 120, 124, 128, 132, 143, 152, 161, 163, 172, 179, 184, 188, 198, 200, 203, 211, 217, 227, 234, 240, 243, 254, 256, 268, 275, 280, 285, 286, 303, 308, 309, 309, 320, 321, 322, 334, 335, 345, 362, 380, 383, 384, 388, 393, 393, 408, 424, 431, 469, 495, 501, 507, 510, 517, 539, 573, 574, 586, 590, 610, 621, 629, 642, 664, 688, 688, 696, 712, 713, 762, 769, 772, 787, 816, 825], "q = (1/2, 1/2, 1/2)": [-52, -45, 64, 66, 81, 82, 84, 85, 89, 93, 96, 99, 99, 103, 112, 113, 130, 134, 140, 144, 151, 157, 159, 166, 168, 182, 185, 200, 201, 218, 220, 223, 230, 231, 236, 242, 250, 257, 273, 278, 279, 280, 287, 295, 303, 314, 314, 318, 319, 321, 340, 344, 351, 353, 374, 375, 386, 389, 393, 396, 409, 422, 425, 470, 493, 500, 509, 514, 518, 536, 570, 573, 589, 590, 606, 625, 628, 647, 677, 683, 697, 697, 704, 707, 763, 766, 775, 791, 815, 824], "q = (1/2, 0, 0)": [-48, -45, 64, 72, 76, 78, 83, 90, 90, 92, 95, 96, 97, 108, 110, 120, 125, 127, 137, 144, 153, 163, 163, 171, 174, 182, 184, 195, 196, 207, 210, 218, 235, 236, 237, 247, 253, 257, 273, 279, 280, 283, 291, 303, 309, 309, 312, 315, 315, 319, 326, 338, 344, 370, 374, 381, 387, 388, 392, 395, 409, 419, 428, 479, 494, 500, 505, 512, 517, 538, 566, 581, 589, 590, 610, 613, 638, 640, 665, 684, 686, 695, 713, 714, 765, 768, 777, 786, 805, 834]}, "dispersion_cm-1": {"(ζ, 0, 0)": {"ζ = 0": [-75, -18, 0, 0, 0, 70, 80, 82, 86, 87, 89, 92, 93, 96, 108, 111, 116, 117, 124, 140, 147, 150, 153, 160, 168, 171, 182, 191, 201, 208, 210, 214, 216, 222, 236, 238, 259, 268, 272, 278, 285, 291, 296, 302, 303, 309, 313, 318, 322, 326, 331, 340, 340, 358, 373, 376, 386, 387, 396, 401, 405, 408, 416, 473, 478, 496, 496, 508, 516, 544, 554, 581, 591, 592, 604, 614, 632, 655, 675, 681, 685, 698, 716, 723, 746, 759, 771, 788, 799, 816], "ζ = 1/4*": [-67, -28, 43, 49, 69, 76, 78, 84, 86, 90, 94, 95, 102, 107, 108, 113, 120, 126, 136, 138, 145, 153, 160, 167, 171, 173, 182, 189, 200, 204, 210, 214, 223, 230, 239, 244, 260, 266, 272, 274, 282, 287, 299, 305, 306, 310, 313, 315, 317, 322, 331, 334, 340, 367, 374, 380, 387, 389, 393, 397, 407, 414, 420, 474, 489, 493, 501, 503, 529, 535, 564, 578, 589, 593, 610, 617, 634, 648, 666, 680, 688, 696, 711, 722, 754, 761, 774, 793, 799, 826], "ζ = 1/2": [-48, -45, 64, 72, 76, 78, 83, 90, 90, 92, 95, 96, 97, 108, 110, 120, 125, 127, 137, 144, 153, 163, 163, 171, 174, 182, 184, 195, 196, 207, 210, 218, 235, 236, 237, 247, 253, 257, 273, 279, 280, 283, 291, 303, 309, 309, 312, 315, 315, 319, 326, 338, 344, 370, 374, 381, 387, 388, 392, 395, 409, 419, 428, 479, 494, 500, 505, 512, 517, 538, 566, 581, 589, 590, 610, 613, 638, 640, 665, 684, 686, 695, 713, 714, 765, 768, 777, 786, 805, 834]}, "(0, ζ, 0)": {"ζ = 0": [-75, -18, 0, 0, 0, 70, 80, 82, 86, 87, 89, 92, 93, 96, 108, 111, 116, 117, 124, 140, 147, 150, 153, 160, 168, 171, 182, 191, 201, 208, 210, 214, 216, 222, 236, 238, 259, 268, 272, 278, 285, 291, 296, 302, 303, 309, 313, 318, 322, 326, 331, 340, 340, 358, 373, 376, 386, 387, 396, 401, 405, 408, 416, 473, 478, 496, 496, 508, 516, 544, 554, 581, 591, 592, 604, 614, 632, 655, 675, 681, 685, 698, 716, 723, 746, 759, 771, 788, 799, 816], "ζ = 1/4*": [-81, 30, 35, 36, 52, 72, 75, 81, 83, 89, 90, 93, 96, 100, 106, 109, 115, 121, 123, 132, 138, 146, 147, 157, 173, 176, 181, 188, 199, 201, 212, 218, 219, 223, 238, 243, 260, 268, 271, 277, 279, 292, 295, 301, 307, 310, 317, 317, 324, 328, 335, 339, 346, 359, 373, 376, 382, 390, 396, 399, 405, 408, 417, 471, 478, 495, 499, 506, 516, 543, 555, 581, 587, 598, 606, 613, 640, 651, 681, 684, 691, 697, 706, 723, 746, 758, 772, 790, 798, 817], "ζ = 1/2": [-88, 49, 58, 59, 63, 72, 75, 78, 81, 87, 93, 96, 98, 105, 107, 109, 113, 115, 123, 123, 134, 145, 152, 161, 165, 172, 183, 185, 192, 201, 209, 216, 223, 233, 236, 249, 263, 264, 274, 277, 277, 291, 292, 299, 302, 314, 317, 317, 325, 335, 337, 342, 345, 366, 370, 378, 380, 392, 394, 398, 403, 408, 417, 470, 479, 495, 501, 506, 514, 543, 555, 581, 586, 604, 607, 609, 647, 660, 681, 684, 686, 698, 709, 722, 743, 758, 772, 794, 795, 817]}, "(0, 0, ζ)": {"ζ = 0": [-75, -18, 0, 0, 0, 70, 80, 82, 86, 87, 89, 92, 93, 96, 108, 111, 116, 117, 124, 140, 147, 150, 153, 160, 168, 171, 182, 191, 201, 208, 210, 214, 216, 222, 236, 238, 259, 268, 272, 278, 285, 291, 296, 302, 303, 309, 313, 318, 322, 326, 331, 340, 340, 358, 373, 376, 386, 387, 396, 401, 405, 408, 416, 473, 478, 496, 496, 508, 516, 544, 554, 581, 591, 592, 604, 614, 632, 655, 675, 681, 685, 698, 716, 723, 746, 759, 771, 788, 799, 816], "ζ = 1/4*": [-83, 21, 31, 40, 57, 70, 73, 76, 84, 88, 90, 92, 94, 101, 106, 109, 117, 118, 125, 138, 141, 149, 160, 162, 169, 173, 179, 188, 198, 203, 208, 210, 219, 221, 236, 244, 253, 266, 267, 276, 288, 294, 297, 301, 308, 310, 311, 318, 320, 331, 333, 342, 350, 360, 374, 376, 380, 391, 392, 400, 406, 408, 420, 472, 479, 495, 496, 508, 515, 543, 555, 586, 592, 600, 609, 617, 635, 650, 677, 684, 687, 698, 713, 719, 744, 757, 774, 790, 800, 816], "ζ = 1/2": [-89, 35, 38, 53, 57, 66, 71, 82, 84, 90, 95, 96, 97, 102, 107, 112, 113, 121, 122, 137, 138, 160, 160, 164, 165, 174, 181, 182, 182, 198, 205, 205, 220, 232, 237, 249, 249, 263, 264, 272, 292, 296, 303, 304, 304, 305, 311, 321, 322, 331, 338, 342, 354, 368, 375, 376, 379, 385, 394, 400, 405, 410, 422, 471, 480, 495, 496, 508, 515, 543, 556, 586, 594, 599, 611, 632, 644, 663, 665, 688, 691, 697, 704, 713, 741, 756, 776, 792, 801, 815]}}, "density_of_states": {"bin_width_cm-1": 50, "percent_of_modes": [1, 11, 10, 8, 8, 8, 10, 8, 3, 4, 4, 4, 4, 5, 3, 4, 2], "percent_imaginary": 1.8}, "mean_frequency_cm-1": null, "zero_point_energy_meV_per_atom": null, "vibrational_entropy_J_per_K_mol_atoms": null, "isochoric_heat_capacity_J_per_K_mol_atoms": null}, "ground_state": {"method": "r²SCAN", "program": "our DFT code", "energy_above_hull_meV_per_atom": 47, "magnetic_order": "antiferromagnetic"}, "notes_on_the_results": {"notes": ["With so small a gap the electrons are smeared by 0.15 eV, as a metal's are, which can put some of them across it.", "The band gap in r²SCAN is too small for Born charges, so the LO–TO splitting is left out near Γ, and the top of each band of modes may be too low. So may the highest frequency, and any gap between the bands may be too wide or not be real.", "There are imaginary modes at 8 of the 8 wavevectors that were calculated. The lowest calculated mode is 89i cm⁻¹ at q = (0, 0, 1/2). It has 92% of its kinetic energy on O. O moves furthest. So the crystal, as calculated, would distort at 0 K, unless zero-point motion prevents it. Heat can make such a structure stable, which harmonic phonons can't show.", "The sums over the modes don't count as values, since they need every mode to be real. With every imaginary mode, which is 1.8% of all, taken as a real one of the same size, the sums over the zone give a mean frequency of 347 cm⁻¹, a zero-point energy of 64.6 meV per atom, and at 298 K an entropy of 21.7 and a heat capacity of 19.2 J/(K·mol of atoms). The lowest gap in the spectrum runs from 431 to 469 cm⁻¹.", "It's calculated as a metal, without LO–TO splitting, so if the real crystal has a gap, the top of each band of modes may be too low.", "The forces are those of its calculated antiferromagnetic order at 0 K.", "The remaining notes are on the crystal's structure and ground state.", "The crystal's relaxation began in space group C2/m with 30 atoms in the primitive cell, and didn't keep that symmetry.", "Without a U, the gap in r²SCAN of a compound with moments on an open d shell can be several times too narrow.", "The ground state leaves out spin–orbit coupling, which is strong on Ru, and can change or remove the moments, and with them the order and any gap."]}, "run_times": {"this_property": ["Our DFT code, r²SCAN single point, 421 runs (spin-polarised): from 66 s (30 atoms, 128 k-points) to 12 min (60 atoms, 4×4×4 k-mesh) on 16 vCPUs, summing to 28 h.", "phonopy, phonon spectrum and thermal properties from given force constants (30 atoms): 7 s on 4 vCPUs (Intel Xeon).", "phonopy, phonon density of states from given force constants (30 atoms): 4 s on 4 vCPUs (Intel Xeon).", "phonopy, phonon dispersion from given force constants (30 atoms): 2 s on 4 vCPUs (Intel Xeon).", "Together these used 440 vCPU-hours."]}}